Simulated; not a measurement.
{"formula": "FeSi2", "space_group": "Cmce", "property": "refractive index and optical absorption", "method": {"name": "r²SCAN by independent particles, moved to HSE06's gap, without excitons, local fields, phonons or spin–orbit coupling", "program": "dft", "known_error": "In our tests on 54 crystals with direct gaps over 1.2 eV, it missed the refractive index measured below the gap by 3% on average, while Abbe numbers were about a quarter too high, and absorption near the edge was often only half the measured."}, "notes": ["The onsets share the error of HSE06's gap. In our tests on eight compounds of Cr, Fe, Co or Ni without moments, HSE06's gap was always wider than the measured one, by 0.5 to 2.3 eV, about as much as it lay above plain r²SCAN's.", "Coordinates of k are in the reciprocal axes of the conventional cell.", "The remaining notes are on the crystal's structure and ground state.", "In an intermetallic compound, boride, carbide or silicide of a transition metal, the gap in r²SCAN can be too wide as well as too narrow."], "caution": "Some of these results are doubtful; see the notes after them.", "structure": {"cell": {"a": 9.814, "b": 7.704, "c": 7.755}, "sites": [["Fe", "8d", 0.2168, 0, 0], ["Fe", "8f", 0, 0.1932, 0.1878], ["Si", "16g", 0.1267, 0.0444, 0.727], ["Si", "16g", 0.1282, 0.2265, 0.4506]], "relaxed_in": "r²SCAN", "starting_structure": "a measured one from the Crystallography Open Database"}, "values": {"refractive_index_at_long_wavelengths": 4.2, "electronic_permittivity": 17.6, "refractive_index_at_589_nm": 5.97, "refractive_index_at_589_nm_by_polarisation": {"along a": 6.15, "along b": 5.93, "along c": 5.84}, "birefringence_at_long_wavelengths": 0.096, "birefringence_at_589_nm": 0.31, "abbe_number": null, "onset_of_direct_absorption_at_1_per_μm_eV": 1.88, "onset_above_band_gap_eV": 0.28, "onset_of_direct_absorption_at_10_per_μm_eV": 2.02, "direct_absorption_at_589_nm_per_μm": 19, "efficiency_of_an_ideal_solar_cell_0.5_μm_thick_by_direct_absorption_percent": 21.0}, "measured": ["Measured: electronic permittivity 27.6 (298 K).", "Measured: electronic permittivity 31.4.", "Measured: refractive index 5.6 (β).", "Measured: refractive index 3.991."], "ground_state": {"method": "r²SCAN", "program": "dft", "energy_above_hull_meV_per_atom": 0, "magnetic_order": "none"}, "notes_on_the_results": {"notes": ["Every transition is moved up by 0.67 eV, which makes the least direct gap 1.69 eV, as in HSE06. The band gap in HSE06 is 1.60 eV, and without phonons nothing is absorbed between the two.", "The transition across r²SCAN's least direct gap, at the zone-boundary point k = (1, 0, 0), is forbidden or nearly so: its Kane energy 2|p|²/m is under 0.01 eV. The first transition at that point whose mean Kane energy is 1 eV or more lies 0.28 eV higher.", "The polarisations' onsets lie close together: their spread, from where one reaches 1 per μm to where all do, is 0.04 eV.", "Up to 9 eV, the mean ε₂, smoothed, has peaks of 22 at 2.8 eV and 18 at 6.5 eV.", "Light of 589 nm lies above the direct gap, so the index there is the real part of a complex one, which we haven't tested and which can change fast with the wavelength. The mean index doesn't rise from 656 nm to 486, where it is 5.45 and 5.10, so it has no Abbe number.", "Sunlight (AM1.5G) offers 25.5 mA/cm² above the band gap of 1.60 eV, of which a film 500 nm thick on a mirror, with no reflection at its front, absorbs 17.7. With only the radiative loss of a perfect absorber with that gap, a film's efficiency would be 21.0%.", "If this gap lies between the filled and the empty d levels of Fe, HSE06 may overstate it, since in pyrite it sets such levels over 1 eV farther apart than GW does (Zhang and Jiang, 2021, Front. Chem. 9, 747972). The onsets would then be too high, and the index too low."]}, "run_times": {"this_property": ["HSE06 single point with band energies (24 atoms, 64 k-points, bands at 4 k-points): 4.6 min on 16 vCPUs (AMD EPYC).", "r²SCAN single point with independent-particle optics, 2 runs (24 atoms, 128 k-points): 34 s (1 k-point for the optics, 71 empty bands) and 21 min (106 empty bands) on 4 vCPUs (AMD EPYC).", "Together these used 2.7 vCPU-hours."]}}